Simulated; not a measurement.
{"formula": "Cu3Se2", "space_group": "P-42_1m", "property": "electron–phonon coupling and superconductivity", "method": {"name": "An attempt at harmonic phonons and their coupling to the electrons by linear response in r²SCAN, without spin–orbit coupling, and then at the isotropic Eliashberg equations, with an assumed μ* of 0.13, the conventional value (arXiv:cond-mat/9604124), which we take at the phonons' root mean square energy", "program": "dft", "known_error": "In our tests on 39 superconductors it gave 0.3 to 5.5 times the measured transition temperature, and typically 1.3 times, on 20 its λ was typically 1.5 times the value inferred from experiment, and a few metals that hardly superconduct, or don't, got transitions of up to 12 K."}, "caution": "Some of these results are doubtful; see the notes after them.", "values": {"electron_phonon_coupling_lambda": null, "superconducting_temperature_K": null}, "structure": {"cell": {"a": 6.336, "c": 4.32}, "sites": [["Cu", "2a", 0, 0, 0], ["Cu", "4e", 0.145, 0.645, 0.2396], ["Se", "4e", 0.2697, 0.7697, 0.7356]], "relaxed_in": "r²SCAN", "starting_structure": "a measured one from the Crystallography Open Database"}, "ground_state": {"method": "r²SCAN", "program": "dft", "energy_above_hull_meV_per_atom": 0, "magnetic_order": "ferromagnetic", "kind_of_order_is_decided_in_this_method": false}, "notes_on_the_results": {"notes": ["No value is given. The ground state has moments, which a run in PBEsol didn't keep, and this calculation is of the crystal without them.", "The run's numbers follow all the same. They may be far off.", "The DFT code relaxed the crystal again in r²SCAN, where its volume is 0.1% smaller. Linear response gave its harmonic phonons and their coupling to the electrons, on a mesh that stands for a supercell 12 Å wide. The electrons' smearing of 0.4 eV, with which the phonons were calculated, can hide a weak charge-density wave. For the sums over the Fermi surface, the phonons and their coupling were interpolated onto a much denser mesh.", "Coupling: λ = 0.61, with 1.31 states per eV per atom at r²SCAN's Fermi level. The density of states is averaged over much less than 0.1 eV, and a mean over that range differs from it. The phonons that couple have a logarithmic mean of 11.4 meV and a root mean square of 14.4 meV, so λ⟨ω²⟩ = 126 meV². That product goes inversely as the mass of the atoms that move, so it weighs light atoms most, and compares the strength of scattering only between crystals of like masses. The highest phonon is 27.8 meV.", "Phonons under 11.1 meV give half of λ. By wavevector, the 42% of the zone that couples most strongly gives half. The three lowest of the 30 branches give 24%. By the atoms that move, Cu gives 0.38 and Se gives 0.23.", "Transition: the isotropic Eliashberg equations give 2.0 K with an assumed repulsion of μ* = 0.13 at the phonons' root mean square energy, 3.0 K with 0.10 and 1.3 K with 0.16. McMillan's formula gives 2.3 K, and Allen and Dynes's 2.3 K.", "The anisotropic equations, which let the gap vary over the Fermi surface as it can in a clean crystal, and follow the density of states away from the Fermi level, give 2.4 K. At a quarter of that temperature, the middle 90% of the states at the Fermi level have gaps of 0.32 to 0.42 meV, a spread of 28% of their mean.", "The coupling makes the electrons 1 + λ = 1.61 times as heavy, and with that their heat capacity over the temperature is γ = 24.78 mJ/(mol K²) per formula unit. The bands alone give a plasma energy of E = 2.6 eV and a Fermi speed of v = 0.18 × 10⁶ m/s, in the mean over directions. Without defects, the London penetration depth is then ħc√(1 + λ)/E = 98 nm. Mitrović's fit gives a superconducting gap of Δ = 0.311 meV for the isotropic transition, and so a coherence length of ħv/(πΔ(1 + λ)) = 76.1 nm.", "With an eighth of the points on the mesh for the Fermi surface, λ comes out within 1%, and the transition within 0.1 K. The full mesh's density of states is within 3% of the converged one. The phonons' own mesh wasn't refined. At q = (0.5, 0, 0) and q = (0.5, 0, 0.5) in the reciprocal axes of the cell that is given, where a distortion would double the primitive cell, the phonons are merely interpolated, so an instability there could be missed.", "The Fermi level lies on a narrow peak, where the density of states is 87% above its mean over about 0.2 eV either way. The smeared phonons don't feel that peak, and scattering would wash it out, so λ may be too high.", "The remaining notes are on the crystal's structure and ground state.", "The magnetic order is undecided, since the lowest states are too close to rank with confidence. DFT often gives a metal weak moments that the real one lacks, so this one's may not be real."]}, "run_times": {"this_property": ["r²SCAN single point, 2 runs (10 atoms): 10 s (48 k-points) and 31 s (504 k-points) on 4 vCPUs (AMD EPYC).", "r²SCAN relaxation (10 atoms, 216 k-points, 5 steps): 36 s on 4 vCPUs (AMD EPYC).", "r²SCAN DFPT electron–phonon coupling with its ground state, Boltzmann resistivity and Eliashberg equations (10 atoms, 216 k-points, 8-point q-mesh, 4,096-point fine k- and q-mesh): 23 min on 60 vCPUs (Intel Xeon).", "Together these used 23 vCPU-hours."]}}